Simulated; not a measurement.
{"material": "amorphous SiO₂/largely crystalline HfO₂ with an oxide layer of 75% Yb and 25% Ti", "family": "dipole layers between amorphous silica and largely crystalline hafnia", "design": {"dopant": "Ti", "codopant": "Yb", "share": 75}, "added_cations_1e14_per_cm2": {"Ti": 1.81, "Yb": 5.44}, "method": "Learned potentials made this structure. NEP89 quenched the two films, and PET-MAD relaxed them, and then, with every mass set to 25 u, melted the middle of the stack at 5000 K, held it at 3200 K for 4.5 ps, cooled it to 1400 K in 9 ps and then to 100 K, and relaxed it. r²SCAN in VASP at 420 eV (PAW, Γ point, dipole correction) then relaxed it for up to 12 steps, towards 0.12 eV/Å. Atoms tagged 0 stayed where the potentials put them, and those tagged 2 moved as one body. A threshold shift is the vacuum step of a blank, which is the same stack with a layer of HfO₂, less this stack's. The learned potential is poor for open 4f shells, so it melted Lu in place of Yb, and only the DFT relaxation tells the two apart. There Yb is trivalent, with its 4f electrons held in the core, so their levels are left out of the gap. Our DFT code has no PAW file of Eu, Gd or Yb with 4f in the core, so VASP calculated these cells. The undoped ones are our DFT code's.", "check_against_measurements": "This method missed its check: for six elements, differences between mean shifts were 0.32 V off, where 0.25 was allowed and predicting no change gives 0.44. That supports a large change's direction, and not its size. The other quantities are unchecked. Measured with Ti alone, in other stacks: about +0.25 V for 1 nm of its oxide (Maeng et al., Applied Physics Letters 96, 082905, 2010). No measured shift was compared for Yb.", "limits": "There is no silicon channel, gate metal or fixed charge, and the layer was put at the interface by hand. The potentials have no explicit long-range electrostatics. PET-MAD's energies favour large dipoles more than r²SCAN's do, so it probably exaggerates differences between layers. The slab's free faces can set its gap. The melt's height is fixed by an assumed volume for each oxide, which the added thickness mostly repeats.", "note": "This is one small glass. Its step scatters from glass to glass by 0.6 to 1.2 V, depending on the layer, so only the mean of many is a prediction. A state's shares are of its weight inside VASP's PAW spheres, and another division would give other shares.", "zero_of_the_shifts": "The blank only adds HfO₂ to HfO₂, which should shift nothing, yet its vacuum step lies 0.26 ± 0.05 V from that of the stack with no layer, for an unknown cause. So the zero of these shifts is unsure by about that much, and those from the blank were mostly more negative than the measured ones. This layer's mean shift is negative from the blank and positive from the stack with no layer, so the calculation doesn't show which way it moves a threshold.", "threshold_shift_of_all_cells_V": {"mean": -0.137, "standard_error": 0.068, "cells": 126, "mean_from_the_stack_with_no_layer": 0.123}, "r2SCAN": {"vacuum_step_hafnia_less_silica_eV": -1.65, "slab_gap_eV": 3.556, "highest_filled_state_shares": {"O": 0.88, "Si": 0.0, "Hf": 0.07, "Yb": 0.05, "Ti": 0.01}, "lowest_empty_state_shares": {"O": 0.09, "Si": 0.0, "Hf": 0.08, "Yb": 0.0, "Ti": 0.83}, "threshold_shift_V": -0.127, "largest_force_left_eV_per_angstrom": 0.159, "dopants": {"Ti": {"effective_coordination_number": 4.12, "oxygen_bond_angstrom": 1.867, "share_of_its_oxygens_on_Si": 0.3, "share_of_its_oxygens_on_Hf": 0.5}, "Yb": {"effective_coordination_number": 5.42, "oxygen_bond_angstrom": 2.206, "share_of_its_oxygens_on_Si": 0.36, "share_of_its_oxygens_on_Hf": 0.64}}, "Si_O_Si_bridges": 40, "oxygens_on_one_Si": 16, "O_O_bonds": 0}, "structure_from_the_learned_potentials": {"cell_angstrom": [10.5, 10.5, 30.0], "elements": "O O Si O Si Si Si O O O O Si O O O O O O O Si O Si O Si O Si Si O O Si O Si O O O O O Si O O Si O Si Si O O Si O O O O Si Si O O O Si O Si O O O O O O O O Si O Si Si O O O O O Hf O O Hf Hf Hf O O Hf O O O O O Hf O O Hf Hf Hf Hf O O O O O Hf O Hf O O O Hf O O O O O O O Hf Hf Hf Hf Hf O Hf Hf O O O O O O Hf O O Hf O O O Hf O O Hf O O O O Yb Yb Yb O Yb Ti O O O O O Ti Yb Yb O O O O O O", "tags": "101011100100100101101010100100100100001110111010000001001110011101100010112121111111211222211212121111211221211222221111112121111111211112211111111111111111111111111", "positions_angstrom": [[3.476, 1.201, 10.244], [4.858, 1.587, 7.923], [4.858, 6.734, 9.808], [4.294, 5.002, 7.001], [0.79, 3.489, 11.474], [2.546, 5.716, 11.567], [5.434, 9.137, 14.868], [9.667, 4.363, 6.406], [8.791, 8.791, 8.549], [9.361, 1.16, 12.54], [9.619, 6.216, 8.069], [8.195, 3.984, 7.026], [5.534, 7.777, 10.832], [8.882, 0.385, 5.454], [7.023, 5.058, 6.67], [10.255, 2.976, 10.355], [2.601, 3.229, 6.19], [4.192, 1.03, 12.832], [7.781, 2.631, 10.909], [2.325, 1.642, 6.29], [1.266, 1.574, 14.73], [7.65, 1.052, 6.3], [1.96, 2.394, 12.039], [9.894, 7.629, 8.805], [3.856, 6.206, 16.659], [5.708, 5.776, 7.258], [1.197, 8.036, 6.53], [1.963, 7.226, 11.684], [0.794, 8.129, 8.127], [0.125, 5.529, 6.975], [5.851, 0.257, 14.774], [8.999, 10.402, 8.555], [2.305, 1.253, 7.894], [5.489, 8.909, 13.269], [0.942, 1.291, 5.548], [7.701, 0.554, 7.852], [5.988, 5.991, 8.846], [3.509, 1.893, 8.8], [6.828, 0.66, 12.211], [10.153, 6.815, 12.909], [5.875, 7.595, 12.412], [0.524, 9.231, 5.677], [5.754, 1.144, 13.353], [3.553, 1.981, 11.657], [1.476, 4.78, 10.783], [8.339, 3.732, 8.623], [4.429, 4.724, 16.233], [3.242, 3.494, 8.81], [4.696, 9.592, 7.366], [5.389, 7.23, 6.596], [7.774, 2.646, 6.247], [4.857, 0.524, 6.665], [4.173, 8.086, 7.274], [8.8, 5.131, 10.877], [3.883, 7.493, 8.768], [3.593, 0.827, 5.681], [8.764, 3.682, 10.17], [6.668, 8.58, 15.777], [0.438, 7.759, 11.83], [1.544, 5.079, 7.635], [6.196, 0.616, 5.767], [0.135, 3.841, 12.932], [4.018, 8.788, 15.542], [10.171, 7.641, 10.408], [0.556, 6.672, 5.909], [8.821, 0.319, 10.139], [3.919, 5.76, 10.702], [10.387, 0.167, 6.034], [2.803, 8.039, 6.413], [2.924, 4.26, 7.405], [8.194, 1.15, 11.417], [10.269, 0.291, 7.645], [5.143, 2.748, 21.157], [8.508, 0.965, 21.801], [6.159, 4.501, 22.722], [10.06, 9.765, 19.049], [1.884, 6.247, 23.699], [5.114, 6.194, 21.106], [2.694, 4.971, 13.016], [1.458, 6.308, 20.18], [1.628, 3.597, 14.278], [10.481, 0.196, 13.797], [4.5, 3.949, 17.685], [6.054, 1.014, 17.674], [9.569, 0.999, 23.477], [8.694, 1.34, 17.866], [10.122, 6.183, 19.191], [6.157, 1.001, 22.729], [8.355, 2.748, 23.823], [3.214, 7.999, 23.66], [7.047, 6.253, 22.104], [0.478, 4.125, 15.794], [1.888, 6.464, 18.149], [1.884, 9.745, 23.702], [4.155, 8.012, 21.785], [7.048, 2.75, 22.104], [1.573, 2.954, 20.032], [8.353, 6.243, 23.819], [8.532, 7.996, 21.763], [9.178, 7.236, 17.013], [3.392, 7.635, 19.845], [0.818, 1.267, 17.4], [9.571, 4.499, 23.464], [0.564, 3.715, 18.424], [4.47, 1.913, 18.103], [3.21, 0.997, 23.65], [0.132, 2.741, 22.76], [7.975, 2.75, 20.1], [7.047, 9.751, 22.107], [8.485, 4.473, 21.82], [8.809, 4.418, 17.534], [8.353, 9.745, 23.83], [0.132, 6.246, 22.763], [0.131, 9.745, 22.772], [6.157, 8.001, 22.731], [0.844, 4.494, 24.536], [4.166, 4.469, 21.853], [4.136, 0.995, 21.786], [2.465, 7.93, 16.474], [8.985, 4.55, 19.819], [0.086, 5.703, 17.224], [8.499, 5.937, 14.743], [9.569, 7.999, 23.472], [8.899, 0.809, 19.765], [3.212, 4.501, 23.648], [0.497, 4.474, 20.795], [3.228, 1.326, 19.672], [2.592, 9.839, 21.693], [1.311, 9.399, 15.368], [3.546, 3.949, 15.131], [4.232, 6.111, 18.823], [5.073, 9.761, 21.257], [0.844, 0.999, 24.546], [9.907, 2.659, 16.968], [2.208, 9.464, 17.834], [2.676, 6.258, 21.891], [0.5, 1.257, 20.245], [1.883, 2.746, 23.697], [0.843, 7.993, 24.544], [5.952, 4.897, 15.66], [1.447, 9.886, 19.729], [5.977, 6.62, 18.273], [9.131, 9.845, 14.927], [2.681, 2.77, 21.835], [7.198, 4.629, 12.898], [4.952, 4.398, 13.21], [7.141, 6.635, 16.538], [8.999, 7.997, 19.674], [8.7, 2.139, 15.421], [9.789, 7.746, 14.889], [1.914, 0.431, 16.341], [1.007, 6.783, 15.714], [3.476, 1.296, 16.58], [6.066, 2.594, 13.988], [5.106, 6.435, 13.154], [3.131, 4.625, 19.941], [8.441, 5.875, 12.556], [7.574, 0.398, 16.254], [7.664, 3.876, 14.782], [7.757, 6.099, 20.156], [0.431, 9.202, 12.58], [0.754, 8.132, 20.478], [7.63, 9.777, 20.097], [4.46, 3.26, 11.568], [7.504, 7.404, 12.426]]}, "structure_after_r2SCAN": {"cell_angstrom": [10.5, 10.5, 30.0], "elements": "O O Si O Si Si Si O O O O Si O O O O O O O Si O Si O Si O Si Si O O Si O Si O O O O O Si O O Si O Si Si O O Si O O O O Si Si O O O Si O Si O O O O O O O O Si O Si Si O O O O O Hf O O Hf Hf Hf O O Hf O O O O O Hf O O Hf Hf Hf Hf O O O O O Hf O Hf O O O Hf O O O O O O O Hf Hf Hf Hf Hf O Hf Hf O O O O O O Hf O O Hf O O O Hf O O Hf O O O O Yb Yb Yb O Yb Ti O O O O O Ti Yb Yb O O O O O O", "tags": "101011100100100101101010100100100100001110111010000001001110011101100010112121111111211222211212121111211221211222221111112121111111211112211111111111111111111111111", "positions_angstrom": [[3.508, 1.157, 10.226], [4.858, 1.587, 7.923], [4.89, 6.75, 9.795], [4.294, 5.002, 7.001], [0.887, 3.47, 11.452], [2.651, 5.71, 11.561], [5.617, 9.09, 14.796], [9.667, 4.363, 6.406], [8.791, 8.791, 8.549], [9.409, 1.172, 12.506], [9.619, 6.216, 8.069], [8.195, 3.984, 7.026], [5.618, 7.771, 10.801], [8.882, 0.385, 5.454], [7.023, 5.058, 6.67], [10.357, 2.947, 10.326], [2.601, 3.229, 6.19], [4.321, 1.009, 12.824], [7.872, 2.642, 10.895], [2.325, 1.642, 6.29], [1.484, 1.395, 14.67], [7.65, 1.052, 6.3], [2.105, 2.394, 12.036], [9.894, 7.629, 8.805], [4.25, 6.008, 16.508], [5.708, 5.776, 7.258], [1.197, 8.036, 6.53], [2.093, 7.236, 11.614], [0.794, 8.129, 8.127], [0.125, 5.529, 6.975], [6.05, 0.207, 14.708], [8.999, 10.402, 8.555], [2.305, 1.253, 7.894], [5.622, 8.895, 13.194], [0.942, 1.291, 5.548], [7.701, 0.554, 7.852], [5.988, 5.991, 8.846], [3.509, 1.893, 8.8], [6.899, 0.569, 12.082], [10.346, 6.891, 12.874], [6.024, 7.573, 12.36], [0.524, 9.231, 5.677], [5.91, 1.078, 13.284], [3.689, 1.937, 11.624], [1.575, 4.769, 10.79], [8.339, 3.732, 8.623], [4.793, 4.509, 16.08], [3.242, 3.494, 8.81], [4.696, 9.592, 7.366], [5.389, 7.23, 6.596], [7.774, 2.646, 6.247], [4.857, 0.524, 6.665], [4.173, 8.086, 7.274], [8.994, 5.125, 10.844], [3.883, 7.493, 8.768], [3.593, 0.827, 5.681], [8.866, 3.679, 10.143], [6.876, 8.508, 15.66], [0.584, 7.832, 11.759], [1.544, 5.079, 7.635], [6.196, 0.616, 5.767], [0.293, 3.767, 12.946], [4.218, 8.722, 15.484], [10.23, 7.665, 10.395], [0.556, 6.672, 5.909], [8.906, 0.33, 10.117], [4.029, 5.734, 10.711], [10.387, 0.167, 6.034], [2.803, 8.039, 6.413], [2.924, 4.26, 7.405], [8.259, 1.143, 11.367], [10.269, 0.291, 7.645], [5.497, 2.403, 20.902], [8.852, 0.613, 21.563], [6.511, 4.154, 22.466], [10.402, 9.431, 18.842], [2.236, 5.9, 23.443], [5.474, 5.835, 20.842], [2.862, 4.961, 12.998], [1.813, 5.962, 19.968], [1.935, 3.448, 14.131], [10.557, 0.219, 13.716], [4.877, 3.718, 17.519], [6.388, 0.788, 17.59], [9.921, 0.651, 23.221], [9.085, 1.064, 17.658], [10.47, 5.814, 19.03], [6.509, 0.653, 22.473], [8.707, 2.401, 23.567], [3.565, 7.652, 23.404], [7.399, 5.906, 21.848], [0.81, 3.89, 15.659], [2.203, 6.128, 17.956], [2.236, 9.397, 23.446], [4.507, 7.676, 21.551], [7.399, 2.402, 21.848], [1.912, 2.614, 19.834], [8.705, 5.896, 23.563], [8.874, 7.644, 21.513], [9.448, 6.994, 16.946], [3.759, 7.293, 19.628], [1.196, 0.896, 17.298], [9.923, 4.152, 23.208], [0.977, 3.368, 18.209], [4.802, 1.679, 17.97], [3.561, 0.649, 23.394], [0.484, 2.394, 22.504], [8.316, 2.4, 19.899], [7.399, 9.403, 21.851], [8.826, 4.124, 21.588], [9.214, 4.05, 17.365], [8.704, 9.397, 23.574], [0.483, 5.899, 22.507], [0.483, 9.397, 22.516], [6.508, 7.653, 22.475], [1.196, 4.147, 24.281], [4.516, 4.112, 21.617], [4.492, 0.649, 21.549], [2.784, 7.613, 16.375], [9.324, 4.193, 19.598], [0.402, 5.4, 17.062], [8.809, 5.809, 14.637], [9.921, 7.652, 23.216], [9.258, 0.47, 19.542], [3.563, 4.153, 23.393], [0.844, 4.111, 20.589], [3.565, 0.989, 19.482], [2.955, 9.486, 21.466], [1.541, 9.088, 15.301], [3.873, 3.774, 14.971], [4.67, 5.799, 18.697], [5.426, 9.414, 21.03], [1.196, 0.652, 24.29], [10.356, 2.325, 16.756], [2.563, 9.127, 17.715], [3.051, 5.916, 21.66], [0.824, 0.93, 20.06], [2.235, 2.398, 23.441], [1.195, 7.646, 24.288], [6.314, 4.702, 15.507], [1.774, 9.567, 19.541], [6.365, 6.393, 18.101], [9.374, 9.679, 14.852], [3.055, 2.424, 21.61], [7.415, 4.622, 12.832], [5.237, 4.352, 13.084], [7.397, 6.532, 16.31], [9.345, 7.643, 19.385], [9.075, 1.888, 15.213], [10.176, 7.66, 14.896], [2.281, 0.106, 16.175], [1.319, 6.51, 15.6], [3.812, 1.072, 16.447], [6.356, 2.522, 13.836], [5.31, 6.402, 13.15], [3.48, 4.276, 19.736], [8.651, 5.902, 12.524], [7.856, 0.226, 16.107], [8.06, 3.696, 14.595], [8.098, 5.728, 19.927], [0.602, 9.308, 12.446], [1.126, 7.791, 20.235], [7.98, 9.446, 19.857], [4.613, 3.199, 11.495], [7.652, 7.394, 12.361]]}, "run_times": ["melt and quench of 2 cells with the learned potential PET-MAD, 64 runs (165 atoms): 2,220 to 6,643 s each on 4 vCPUs (AMD EPYC, Intel Xeon).", "r²SCAN relaxation in VASP, 127 runs (165 atoms): 1,233 to 15,288 s each on 16 vCPUs (AMD EPYC, Intel Xeon).", "HSE06 single point in VASP, 4 runs (165 atoms): 1,239 to 1,842 s each on 16 vCPUs (AMD EPYC, Intel Xeon)."]}